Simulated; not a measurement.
{"formula": "V2Ni13", "space_group": "P-1", "property": "orbital make-up of the electronic states", "method": {"name": "r²SCAN, with Löwdin's projections of the states", "program": "our DFT code", "known_error": "In our tests on 61 crystals, our DFT code and VASP agreed within 0.05 eV on a centre and 1 point on a share nine times in ten, but another choice of orbitals often changes a share by 10 to 60% of itself, and typically moves a centre by 0.1 eV, or by 0.3 for an early metal's d and 0.7 for a metal's p."}, "notes": ["Our DFT code projects the states on free atoms' orbitals, made orthogonal by Löwdin's method, and our own script averages over energy, so counts and shares are approximate.", "A shell's centre is the mean energy of the middle 80% of its filled states, over all its element's atoms, and its marks are the means around their 10% and 90% points. Its count includes its share of the bonds, so a formally empty shell has one too.", "Energies are from the Fermi level, and states are counted down to −12 eV, or −17 for V 3d. A shell may have gaps between its marks, so its centre is a mean and needn't be a level. Weight in a distant band can pull a mark far out, and the centre too.", "Densities of states are of both spins, and are converged to about 5%, except beside narrow peaks and in dips. Those at the Fermi level are averaged over about 0.1 eV, so beside a steep edge they take in its tail.", "The rest of the states lies in shells that aren't named, such as most elements' outer s, or in no orbital, as between the atoms. Most metals' empty p shells aren't projected on, so their neighbours' counts and shares take in part of that weight.", "The remaining notes are on the crystal's structure and ground state.", "r²SCAN can give a metal moments that are too large, or that the real one lacks, and can choose the wrong order."], "values": {"filled_shells": {"V 3d": {"electrons_per_atom": 4.0, "centre_eV": -2.69, "lower_mark_eV": -4.8, "upper_mark_eV": -0.5}, "Ni 3d": {"electrons_per_atom": 8.8, "centre_eV": -2.26, "lower_mark_eV": -4.2, "upper_mark_eV": -0.7}}, "states_at_the_fermi_level_per_eV_per_atom": 0.99, "mean_states_per_eV_per_atom_in_ranges_from_the_fermi_level": {"−1.5 to 0 eV": 1.74, "−0.3 to 0 eV": 1.03, "0 to 0.3 eV": 0.99, "0 to 1.5 eV": 0.93}, "shares_at_the_fermi_level_percent": {"Ni 3d": 81, "V 3d": 11, "the rest": 8}, "states_at_the_fermi_level_per_eV_per_atom_of_its_element": {"V 3d": 0.84, "Ni 3d": 0.93}}, "structure": {"cell": {"a": 4.293, "b": 6.047, "c": 6.53, "alpha": 72.31, "beta": 83.32, "gamma": 89.53}, "sites": [["V", "2i", 0.1997, 0.4052, 0.8011], ["Ni", "1a", 0, 0, 0], ["Ni", "2i", 0.067, 0.1331, 0.6046], ["Ni", "2i", 0.1319, 0.2673, 0.2029], ["Ni", "2i", 0.2675, 0.5338, 0.3982], ["Ni", "2i", 0.3327, 0.67, 0.9949], ["Ni", "2i", 0.3978, 0.7996, 0.5978], ["Ni", "2i", 0.4706, 0.9319, 0.2012]], "relaxed_in": "r²SCAN", "starting_structure": "a calculated one from the Alexandria database"}, "ground_state": {"method": "r²SCAN", "program": "our DFT code", "energy_above_hull_meV_per_atom": 26, "magnetic_order": "ferromagnetic"}, "notes_on_the_results": {"notes": ["Within 1.5 eV of the Fermi level the density of states, per eV and atom and averaged over about 0.1 eV, is highest (2.32) at the lower end of that range. Within 1.5 eV of the Fermi level it is lowest (0.59) at the upper end of that range."]}, "run_times": {"this_property": ["Our DFT code, r²SCAN single point with density of states (15 atoms, 288 k-points, 2,112-point k-mesh for the density of states, spin-polarised): 4.7 min on 16 vCPUs (AMD EPYC)."]}}